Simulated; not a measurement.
{"formula": "MnPt4Al3", "space_group": "R-3m", "property": "electric field gradients and quadrupole couplings", "method": {"name": "r²SCAN", "program": "dft", "known_error": "These runs use the DFT code's usual PAW data, as the ground state did."}, "notes": ["The gradients are for atoms at rest. Vzz is the tensor's principal value of largest size. A coupling is the size of eQVzz/h, for the isotope's tabulated quadrupole moment Q (Stone, IAEA, INDC(NDS)-0833, 2021). A site's number counts its element's sites in the structure's order.", "Spin–orbit coupling is left out, which can move the gradients at and beside Pt. In our tests it moved some heavy elements' by next to nothing, and Bi's in Bi₂Se₃ by over half.", "The gradients are those of the magnetic state, whose order, uneven filling of the orbitals or slight distortion can give a site a gradient or an asymmetry that the structure's symmetry forbids. Where it makes a site's atoms differ, the largest is given. An NQR line leaves out the hyperfine field of that order, which would split it.", "The remaining notes are on the crystal's structure and ground state.", "r²SCAN can give a metal moments that are too large, or that the real one lacks, and can choose the wrong order."], "caution": "Some of these results are doubtful; see the notes after them.", "structure": {"cell": {"a": 4.327, "c": 21.642}, "sites": [["Mn", "3a", 0, 0, 0], ["Pt", "6c", 0, 0, 0.1292], ["Pt", "6c", 0, 0, 0.3849], ["Al", "3b", 0, 0, 0.5], ["Al", "6c", 0, 0, 0.2548]], "relaxed_in": "r²SCAN", "starting_structure": "a calculated one from the Alexandria database"}, "values": {"sites": {"Mn": {"Vzz_1e21_V_per_m2": -0.6, "asymmetry": 0.0, "isotope": "55Mn", "quadrupole_coupling_size_MHz": 4.8, "highest_NQR_line_MHz": 1.44}, "Pt1": {"Vzz_1e21_V_per_m2": -1.22, "asymmetry": 0.0, "Vzz_axis": "along c (along its bonds to Al and Mn)"}, "Pt2": {"Vzz_1e21_V_per_m2": 6.1, "asymmetry": 0.0, "Vzz_axis": "along c (towards a neighbouring Al)"}, "Al1": {"Vzz_1e21_V_per_m2": -1.04, "asymmetry": 0.0, "isotope": "27Al", "quadrupole_coupling_size_MHz": 3.68, "highest_NQR_line_MHz": 1.1}, "Al2": {"Vzz_1e21_V_per_m2": 1.51, "asymmetry": 0.0, "isotope": "27Al", "quadrupole_coupling_size_MHz": 5.35, "highest_NQR_line_MHz": 1.61}}}, "ground_state": {"method": "r²SCAN", "program": "dft", "energy_above_hull_meV_per_atom": 81, "magnetic_order": "ferromagnetic", "kind_of_order_is_decided_in_this_method": false}, "notes_on_the_results": {"notes": ["At Pt1, a coarser mesh of k-points changes the gradient by 18%.", "By Löwdin's projections in the DFT code, Pt1's d orbitals hold 9.09 electrons, and dxy + dx²−y² − (dxz + dyz)/2 − dz² is 0.00, with z along the axis of Vzz; Pt2's d orbitals hold 9.13 electrons, and dxy + dx²−y² − (dxz + dyz)/2 − dz² is −0.02, with z along the axis of Vzz. These counts move charge from anions to cations, so they compare only between sites with like neighbours, and to about 0.03 electron. A positive imbalance makes Vzz more positive, but uneven p orbitals, which aren't counted, often outweigh it.", "The gradient at Pt1 and Pt2 is what is left of large parts that cancel.", "At Mn, Al1 and Al2, a coarser mesh of k-points may change the gradient by up to a quarter, or by 0.04 × 10²¹ V/m² where it is small.", "We haven't compared a gradient at Pt1 and Pt2 with measurement, so the known error doesn't cover it.", "The remaining notes are on the crystal's structure and ground state.", "The magnetic order is undecided, since the lowest states are too close to rank with confidence.", "A non-collinear magnetic order, of which none was calculated, is likely to be lower."]}, "run_times": {"this_property": ["r²SCAN single point with electric field gradients (8 atoms, 4,000 k-points, spin-polarised): 73 s on 16 vCPUs (Intel Xeon).", "r²SCAN single point with electric field gradients on a coarser k-mesh as a check (8 atoms, 1,728 k-points, spin-polarised): 1.7 min on 4 vCPUs (Intel Xeon).", "r²SCAN single point (8 atoms, 864 k-points, spin-polarised): 12 s on 16 vCPUs (AMD EPYC).", "Together these used 29 vCPU-minutes."]}}